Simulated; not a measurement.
{"material": "amorphous SiO₂/largely crystalline HfO₂ with an oxide layer of 50% B and 50% Dy", "family": "dipole layers between amorphous silica and largely crystalline hafnia", "design": {"dopant": "B", "codopant": "Dy", "share": 50}, "added_cations_1e14_per_cm2": {"B": 3.63, "Dy": 3.63}, "method": "Learned potentials made this structure. NEP89 quenched the two films, and PET-MAD relaxed them, and then, with every mass set to 25 u, melted the middle of the stack at 5000 K, held it at 3200 K for 4.5 ps, cooled it to 1400 K in 9 ps and then to 100 K, and relaxed it. r²SCAN in our DFT code at 500 eV (PAW, Γ point, dipole correction) then relaxed it for up to 12 steps, towards 0.12 eV/Å. Atoms tagged 0 stayed where the potentials put them, and those tagged 2 moved as one body. The undoped stacks' and crystalline oxides' values were calculated beforehand in our DFT code, with the same PAW files. A threshold shift is the vacuum step of a blank, which is the same stack with a layer of HfO₂, less this stack's. The learned potential is poor for open 4f shells, so it melted Y in place of Dy, and only the DFT relaxation tells the two apart. There Dy is trivalent, with its 4f electrons held in the core, so their levels are left out of the gap.", "check_against_measurements": "This method missed its check: for six elements, differences between mean shifts were 0.32 V off, where 0.25 was allowed and predicting no change gives 0.44. That supports a large change's direction, and not its size. The other quantities are unchecked. No measured shift was compared for B. Measured with Dy alone, in other stacks: about −0.25 V from a 1 nm cap, of which an unknown share reached the interface (Van Elshocht et al., Journal of Vacuum Science and Technology B 27, 209, 2009).", "limits": "There is no silicon channel, gate metal or fixed charge, and the layer was put at the interface by hand. The potentials have no explicit long-range electrostatics. PET-MAD's energies favour large dipoles more than r²SCAN's do, so it probably exaggerates differences between layers. The slab's free faces can set its gap. The melt's height is fixed by an assumed volume for each oxide, which the added thickness mostly repeats.", "note": "This is one small glass. Its step scatters from glass to glass by 0.6 to 1.2 V, depending on the layer, so only the mean of many is a prediction. A state's shares are as our DFT code divides it among the atoms, and another division would give other shares.", "caution": "Some of these results are doubtful; see the notes after them.", "zero_of_the_shifts": "The blank only adds HfO₂ to HfO₂, which should shift nothing, yet its vacuum step lies 0.26 ± 0.05 V from that of the stack with no layer, for an unknown cause. So the zero of these shifts is unsure by about that much, and those from the blank were mostly more negative than the measured ones.", "threshold_shift_of_all_cells_V": {"mean": -0.361, "standard_error": 0.077, "cells": 128, "mean_from_the_stack_with_no_layer": -0.097}, "r2SCAN": {"vacuum_step_hafnia_less_silica_eV": -0.816, "slab_gap_eV": 4.247, "highest_filled_state_shares": {"Si": 0.0, "O": 0.96, "Hf": 0.04, "Dy": 0.0, "B": 0.0}, "lowest_empty_state_shares": {"Si": 0.01, "O": 0.49, "Hf": 0.26, "Dy": 0.2, "B": 0.02}, "threshold_shift_V": -0.603, "largest_force_left_eV_per_angstrom": 0.071, "dopants": {"B": {"effective_coordination_number": 3.21, "oxygen_bond_angstrom": 1.399, "share_of_its_oxygens_on_Si": 0.25, "share_of_its_oxygens_on_Hf": 0.5}, "Dy": {"effective_coordination_number": 5.12, "oxygen_bond_angstrom": 2.264, "share_of_its_oxygens_on_Si": 0.17, "share_of_its_oxygens_on_Hf": 0.72}}, "Si_O_Si_bridges": 45, "oxygens_on_one_Si": 6, "O_O_bonds": 0}, "structure_from_the_learned_potentials": {"cell_angstrom": [10.5, 10.5, 29.0], "elements": "Si O O Si Si Si Si O O Si Si O Si O O O O O O Si O O Si O O O O Si O Si O Si O O O O O O Si O O O Si O Si O Si Si O Si O Si Si O O Si O O O O O O O Si O Si O O O O O O O O O Hf Hf Hf O O O Hf O Hf O Hf O Hf Hf Hf O O O Hf O O Hf Hf O O Hf Hf O O O Hf O O Hf O O Hf O O O O O Hf Hf O O Hf O O Hf O O Hf Hf O O O O O O O O O O O Hf O O O O O O O Dy O B Dy O B O O O O O O B B Dy Dy", "tags": "00011000001101010111011001100101111101110100111110001101111001001010101012121222221222212211211211212121112211121121212211221222211121121121112211111111111111111111", "positions_angstrom": [[0.76, 0.581, 5.907], [4.452, 4.374, 8.073], [8.65, 3.185, 6.796], [4.42, 2.563, 11.013], [10.084, 5.363, 10.182], [4.683, 7.5, 6.607], [5.706, 1.906, 6.0], [0.191, 9.733, 6.614], [2.17, 0.05, 5.255], [8.631, 1.666, 6.207], [6.077, 7.056, 10.514], [4.474, 7.186, 10.363], [9.533, 9.768, 7.756], [10.45, 3.949, 13.267], [4.379, 6.017, 5.994], [0.875, 4.967, 11.111], [1.183, 1.844, 6.832], [2.301, 10.445, 12.959], [8.827, 5.354, 11.186], [7.045, 1.809, 12.073], [5.341, 3.475, 5.735], [5.606, 10.008, 9.254], [7.811, 5.774, 12.342], [3.704, 10.429, 7.51], [3.813, 7.754, 7.962], [4.623, 10.048, 11.703], [10.287, 6.881, 9.607], [9.352, 4.511, 7.4], [2.787, 3.875, 6.096], [1.03, 5.069, 12.76], [4.206, 8.718, 5.616], [8.958, 3.423, 13.373], [10.295, 9.582, 9.207], [8.389, 7.107, 13.065], [0.453, 6.57, 13.166], [7.124, 0.454, 11.205], [7.197, 1.58, 5.457], [6.647, 8.456, 11.08], [3.204, 4.38, 9.143], [6.354, 5.979, 11.694], [8.646, 0.603, 7.45], [3.74, 3.96, 10.605], [1.56, 3.396, 7.044], [2.054, 3.38, 8.589], [3.189, 7.321, 9.378], [3.829, 1.957, 12.404], [0.353, 8.339, 10.109], [3.875, 0.366, 12.892], [1.996, 8.269, 9.959], [7.62, 7.162, 7.755], [9.89, 1.242, 5.214], [4.726, 0.668, 8.54], [5.978, 9.884, 10.831], [4.725, 0.193, 14.242], [8.622, 8.436, 7.752], [9.898, 7.81, 13.028], [6.968, 6.731, 9.196], [4.126, 1.557, 9.76], [6.003, 2.792, 11.31], [9.582, 4.357, 8.996], [0.354, 4.46, 6.765], [9.629, 8.734, 14.353], [4.675, 0.869, 5.28], [4.265, 4.461, 6.449], [8.531, 2.444, 12.159], [3.661, 10.243, 5.884], [2.557, 5.852, 9.181], [8.454, 5.859, 7.171], [10.304, 8.554, 11.639], [5.608, 1.663, 7.617], [7.831, 4.604, 13.454], [6.298, 7.531, 6.868], [2.191, 4.4, 19.389], [6.551, 1.557, 23.784], [4.695, 5.111, 20.019], [5.113, 1.556, 22.258], [5.895, 1.51, 17.363], [10.369, 5.051, 22.254], [6.226, 10.305, 21.971], [8.996, 5.05, 23.722], [3.7, 6.811, 21.779], [10.363, 1.555, 22.255], [9.919, 6.948, 18.026], [5.111, 8.557, 22.264], [3.698, 10.309, 21.776], [7.699, 10.304, 23.356], [8.958, 3.296, 21.771], [3.697, 6.941, 19.7], [7.701, 6.803, 23.356], [7.702, 3.3, 23.354], [2.025, 2.267, 16.709], [4.867, 7.055, 17.951], [3.74, 8.561, 23.736], [8.773, 3.808, 16.489], [10.175, 5.32, 20.083], [8.952, 6.806, 21.771], [3.466, 10.388, 19.591], [8.779, 10.26, 19.65], [1.299, 8.556, 23.783], [2.35, 1.644, 19.474], [2.449, 6.806, 23.36], [0.721, 5.061, 18.423], [6.234, 3.304, 21.963], [10.112, 1.296, 19.949], [5.127, 2.181, 15.48], [3.736, 3.196, 19.699], [0.985, 3.303, 21.963], [6.557, 5.052, 23.784], [0.717, 1.301, 18.23], [2.143, 6.813, 18.288], [4.767, 3.235, 17.966], [2.45, 3.303, 23.357], [7.221, 3.099, 17.504], [1.112, 7.199, 15.765], [0.978, 6.805, 21.97], [7.548, 5.392, 16.361], [0.976, 10.306, 21.97], [8.69, 6.739, 19.715], [2.446, 10.307, 23.36], [8.992, 8.555, 23.726], [4.902, 8.59, 20.065], [6.181, 8.865, 18.284], [3.742, 1.556, 23.732], [3.707, 3.302, 21.775], [5.974, 4.959, 17.634], [6.226, 6.806, 21.972], [1.305, 5.053, 23.783], [10.363, 8.556, 22.256], [5.118, 5.053, 22.259], [7.623, 8.493, 19.649], [8.822, 2.69, 14.833], [10.12, 8.55, 20.166], [8.948, 10.306, 21.769], [2.38, 8.602, 20.0], [4.834, 1.468, 20.126], [6.552, 8.555, 23.786], [1.814, 1.691, 14.468], [10.226, 3.379, 17.834], [1.299, 1.559, 23.785], [7.19, 0.304, 18.53], [0.888, 8.509, 18.61], [4.607, 5.164, 16.035], [3.745, 5.054, 23.728], [8.992, 1.55, 23.729], [9.961, 9.998, 18.047], [0.004, 0.647, 13.333], [7.2, 8.299, 16.742], [6.722, 0.53, 15.752], [3.295, 6.781, 16.344], [2.4, 4.771, 13.524], [5.778, 1.083, 14.738], [3.318, 3.522, 15.195], [0.1, 1.095, 16.12], [1.302, 0.731, 13.511], [10.09, 5.33, 15.778], [1.965, 10.123, 18.05], [7.24, 5.688, 19.018], [1.853, 5.034, 16.35], [6.705, 1.436, 13.606], [4.713, 10.306, 17.924], [0.856, 5.874, 15.841], [1.278, 1.675, 15.74], [8.836, 7.245, 15.977], [8.925, 0.37, 14.752]]}, "structure_after_r2SCAN": {"cell_angstrom": [10.5, 10.5, 29.0], "elements": "Si O O Si Si Si Si O O Si Si O Si O O O O O O Si O O Si O O O O Si O Si O Si O O O O O O Si O O O Si O Si O Si Si O Si O Si Si O O Si O O O O O O O Si O Si O O O O O O O O O Hf Hf Hf O O O Hf O Hf O Hf O Hf Hf Hf O O O Hf O O Hf Hf O O Hf Hf O O O Hf O O Hf O O Hf O O O O O Hf Hf O O Hf O O Hf O O Hf Hf O O O O O O O O O O O Hf O O O O O O O Dy O B Dy O B O O O O O O B B Dy Dy", "tags": "00011000001101010111011001100101111101110100111110001101111001001010101012121222221222212211211211212121112211121121212211221222211121121121112211111111111111111111", "positions_angstrom": [[0.76, 0.581, 5.907], [4.452, 4.374, 8.073], [8.65, 3.185, 6.796], [4.438, 2.553, 10.978], [10.1, 5.378, 10.154], [4.683, 7.5, 6.607], [5.706, 1.906, 6.0], [0.191, 9.733, 6.614], [2.17, 0.05, 5.255], [8.631, 1.666, 6.207], [6.083, 7.035, 10.507], [4.481, 7.166, 10.357], [9.533, 9.768, 7.756], [10.476, 3.921, 13.195], [4.379, 6.017, 5.994], [0.897, 4.955, 11.052], [1.183, 1.844, 6.832], [2.339, 10.432, 12.908], [8.854, 5.399, 11.166], [7.075, 1.794, 12.005], [5.341, 3.475, 5.735], [5.627, 10.016, 9.238], [7.835, 5.773, 12.328], [3.704, 10.429, 7.51], [3.813, 7.754, 7.962], [4.672, 10.053, 11.686], [10.31, 6.888, 9.56], [9.352, 4.511, 7.4], [2.787, 3.875, 6.096], [1.048, 5.048, 12.699], [4.206, 8.718, 5.616], [8.988, 3.392, 13.307], [10.305, 9.591, 9.195], [8.402, 7.105, 13.064], [0.455, 6.54, 13.102], [7.187, 0.418, 11.172], [7.197, 1.58, 5.457], [6.66, 8.435, 11.062], [3.205, 4.378, 9.141], [6.372, 5.965, 11.69], [8.646, 0.603, 7.45], [3.756, 3.957, 10.594], [1.56, 3.396, 7.044], [2.054, 3.38, 8.589], [3.195, 7.313, 9.375], [3.874, 1.962, 12.382], [0.369, 8.341, 10.08], [3.912, 0.375, 12.865], [2.011, 8.27, 9.95], [7.62, 7.162, 7.755], [9.89, 1.242, 5.214], [4.726, 0.668, 8.54], [6.018, 9.873, 10.808], [4.748, 0.182, 14.222], [8.622, 8.436, 7.752], [9.92, 7.794, 12.988], [6.971, 6.716, 9.187], [4.092, 1.544, 9.742], [6.034, 2.75, 11.201], [9.582, 4.357, 8.996], [0.354, 4.46, 6.765], [9.687, 8.728, 14.307], [4.675, 0.869, 5.28], [4.265, 4.461, 6.449], [8.556, 2.443, 12.077], [3.661, 10.243, 5.884], [2.561, 5.849, 9.166], [8.454, 5.859, 7.171], [10.314, 8.544, 11.605], [5.608, 1.663, 7.617], [7.867, 4.578, 13.412], [6.298, 7.531, 6.868], [2.219, 4.479, 19.282], [6.547, 1.63, 23.697], [4.716, 5.186, 19.938], [5.109, 1.629, 22.171], [5.923, 1.575, 17.291], [10.365, 5.124, 22.167], [6.221, 10.378, 21.884], [8.992, 5.123, 23.635], [3.696, 6.884, 21.692], [10.359, 1.629, 22.168], [9.954, 7.019, 17.94], [5.107, 8.63, 22.177], [3.694, 10.382, 21.689], [7.694, 10.378, 23.269], [8.954, 3.369, 21.684], [3.727, 7.01, 19.6], [7.697, 6.877, 23.27], [7.698, 3.374, 23.267], [2.096, 2.338, 16.616], [4.892, 7.132, 17.852], [3.736, 8.634, 23.649], [8.823, 3.825, 16.397], [10.19, 5.388, 19.985], [8.947, 6.879, 21.685], [3.495, 10.459, 19.505], [8.808, 10.327, 19.561], [1.295, 8.629, 23.696], [2.384, 1.727, 19.383], [2.444, 6.879, 23.274], [0.741, 5.133, 18.336], [6.23, 3.377, 21.876], [10.136, 1.366, 19.867], [5.158, 2.212, 15.402], [3.767, 3.28, 19.612], [0.981, 3.377, 21.876], [6.553, 5.125, 23.697], [0.752, 1.391, 18.168], [2.181, 6.886, 18.185], [4.798, 3.311, 17.869], [2.446, 3.377, 23.27], [7.266, 3.152, 17.411], [1.152, 7.225, 15.68], [0.974, 6.879, 21.883], [7.611, 5.415, 16.25], [0.972, 10.38, 21.883], [8.715, 6.822, 19.625], [2.442, 10.38, 23.273], [8.988, 8.629, 23.64], [4.92, 8.663, 19.973], [6.218, 8.933, 18.198], [3.737, 1.629, 23.646], [3.703, 3.375, 21.688], [6.028, 5.013, 17.511], [6.222, 6.88, 21.886], [1.301, 5.126, 23.696], [10.358, 8.63, 22.169], [5.114, 5.126, 22.172], [7.639, 8.57, 19.574], [8.864, 2.663, 14.768], [10.138, 8.621, 20.072], [8.944, 10.38, 21.682], [2.4, 8.666, 19.914], [4.852, 1.545, 20.037], [6.548, 8.628, 23.699], [1.889, 1.697, 14.39], [10.279, 3.419, 17.748], [1.295, 1.632, 23.698], [7.222, 0.369, 18.442], [0.925, 8.583, 18.526], [4.667, 5.243, 15.933], [3.741, 5.128, 23.641], [8.988, 1.624, 23.642], [9.986, 10.072, 17.954], [0.042, 0.646, 13.314], [7.291, 8.353, 16.693], [6.768, 0.575, 15.686], [3.347, 6.869, 16.232], [2.42, 4.756, 13.451], [5.815, 1.106, 14.682], [3.381, 3.578, 15.127], [0.19, 1.127, 16.051], [1.348, 0.732, 13.463], [10.165, 5.332, 15.73], [2.001, 10.204, 17.979], [7.271, 5.794, 18.89], [1.948, 5.09, 16.258], [6.687, 1.465, 13.523], [4.746, 10.379, 17.843], [0.927, 5.897, 15.756], [1.366, 1.712, 15.663], [8.89, 7.252, 15.91], [9.015, 0.34, 14.795]]}, "notes_on_the_results": {"known_limit": "Where our DFT code holds a lanthanide's 4f shell in the core, it uses pslibrary's PAW files with an added f projector. That projector was set by agreement with VASP, so a repeat in VASP isn't wholly independent. "}, "run_times": ["melt and quench of 2 cells with the learned potential PET-MAD, 64 runs (164 atoms): 2,063 to 5,415 s each on 4 vCPUs (AMD EPYC, Intel Xeon).", "r²SCAN relaxation in our DFT code, 128 runs (164 atoms): 121 to 945 s each on 16 vCPUs (AMD EPYC, Intel Xeon).", "HSE06 single point in our DFT code, 4 runs (164 atoms): 488 to 1,310 s each on 16 vCPUs (AMD EPYC, Intel Xeon)."]}